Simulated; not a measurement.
{"formula": "Mg14CdZnO16", "space_group": "Pmmm", "property": "large polarons", "method": {"name": "r²SCAN, by Fröhlich's model and Feynman's solution of it, from the band masses, the Born charges and the vibrations at Γ", "program": "dft", "known_error": "In our tests on six simple semiconductors and halides, the electrons' coupling lay within 20% of the value that follows from measurements in five (listed by Devreese, arXiv:cond-mat/0004497) and was half of it in CuCl (whose measured phonon we took from memory), and holes, edges of d or f bands and compounds of Pb, Bi or Po weren't tested."}, "notes": ["Masses are in electron masses, at the polar phonons' energy from each band edge, and α is the Fröhlich coupling. The model leaves out short-range forces, which can trap a carrier whatever its α.", "The remaining notes are on the crystal's structure and ground state.", "The gap in r²SCAN is typically 20 to 30% too narrow, by our tests."], "values": {"electron_frohlich_coupling": 1.74, "electron_polaron_binding_meV": 145, "electron_polaron_mass_m_e": 0.51, "hole_frohlich_coupling": null, "hole_polaron_binding_meV": null, "hole_polaron_mass_m_e": null, "mean_longitudinal_polar_phonon_meV": 81}, "structure": {"cell": {"a": 4.261, "b": 8.492, "c": 8.517}, "sites": [["Mg", "1a", 0, 0, 0], ["Mg", "1e", 0, 0.5, 0], ["Mg", "2o", 0.5, 0.2507, 0], ["Mg", "2p", 0.5, 0.2558, 0.5], ["Mg", "2s", 0.5, 0, 0.2448], ["Mg", "2t", 0.5, 0.5, 0.2494], ["Mg", "4u", 0, 0.2529, 0.2471], ["Cd", "1c", 0, 0, 0.5], ["Zn", "1g", 0, 0.5, 0.5], ["O", "1b", 0.5, 0, 0], ["O", "1d", 0.5, 0, 0.5], ["O", "1f", 0.5, 0.5, 0], ["O", "1h", 0.5, 0.5, 0.5], ["O", "2m", 0, 0.2517, 0], ["O", "2n", 0, 0.264, 0.5], ["O", "2q", 0, 0, 0.2352], ["O", "2r", 0, 0.5, 0.2429], ["O", "4v", 0.5, 0.2497, 0.251]], "relaxed_in": "r²SCAN", "starting_structure": "a calculated one from the Alexandria database"}, "ground_state": {"method": "r²SCAN", "program": "dft", "energy_above_hull_meV_per_atom": 37, "magnetic_order": "none"}, "notes_on_the_results": {"notes": ["ε∞ is 3.24 and ε₀ is 11.7, and 1/ε∞ − 1/ε₀, as a mean over directions, is 0.223. The longitudinal polar modes that screen most lie between 69 and 88 meV.", "Electrons: the conductivity mass is 0.37, and α uses ⟨√m⟩² = 0.36. Summed over the polar modes, α is 1.74, and with a mean phonon of 81 meV the length √(ħ/2mω) is 11.4 Å. The polaron is bound by 145 meV, and its mass is 0.51.", "Holes: by our interpolation, one of their bands is flat, or curves the other way, in some direction, so no mass is given, and the model isn't applied.", "Each band within 0.12 eV of an edge is calculated out to 0.4 Å⁻¹ from it, and interpolated smoothly between the calculated directions. The conductivity mass is from the carriers' mean squared speed in those bands, by Boltzmann's weights. Their kT is set to two fifths of the phonons' energy, so that a parabolic band's current would be carried at that energy.", "For the coupling and the range of masses, a band is taken as a parabola in each direction, which understates α and the polaron's mass where it flattens further out. Where it doesn't reach the phonons' energy, the parabola is fitted where it comes nearest to that, and is rough. In the coupling, a split-off band counts by its Boltzmann factor at 300 K, or is left out if it's over 0.04 eV away and flat in some direction. A polaron's mass is the conductivity mass times the factor that Feynman's whole solution gives for the ellipsoid that best fits its band."]}, "run_times": {"this_property": ["r²SCAN DFPT Γ-point phonons, permittivity and Born charges with their ground state (32 atoms, 32 k-points, further k-points of its own for the field's response): 2.5 min on 16 vCPUs (AMD EPYC).", "r²SCAN single point with band energies, 2 runs (32 atoms, 32 k-points, bands at 56 k-points): 16 to 22 s each on 16 vCPUs.", "r²SCAN single point with band energies (32 atoms, 32 k-points, bands at 169 k-points): 61 s on 4 vCPUs (Intel Xeon).", "Together these used 55 vCPU-minutes."]}}